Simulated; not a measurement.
{"formula": "Ba3PbBi6Se13", "space_group": "P2_1/m", "property": "electric field gradients and quadrupole couplings", "method": {"name": "r²SCAN+rVV10", "program": "dft", "known_error": "In our tests on 74 crystals, 83 quadrupole couplings of various elements lay typically 10% from the measured ones, and within 25% four times in five, though small ones can be far off."}, "notes": ["The gradients are for atoms at rest. Vzz is the tensor's principal value of largest size. A coupling is the size of eQVzz/h, for the isotope's tabulated quadrupole moment Q (Stone, IAEA, INDC(NDS)-0833, 2021, and for Bi arXiv:2503.19488). A site's number counts its element's sites in the structure's order. The gradients are calculated with harder PAW data than usual, which can change the gradients at elements other than Bi by about a tenth.", "Spin–orbit coupling is left out, which can move the gradients at and beside Pb and Bi. In our tests it moved some heavy elements' by next to nothing, and Bi's in Bi₂Se₃ by over half.", "The remaining notes are on the crystal's structure and ground state.", "The ground state's band edges weren't searched for again with spin–orbit coupling, so its gap with that may be too wide. The ground state's two gaps alone don't show whether spin–orbit coupling has inverted the bands.", "Without spin–orbit coupling, the gap in r²SCAN+rVV10 of a compound of Pb, Bi or Po can be far wider than the real one, as it is in PbTe and Bi₂Te₃.", "With spin–orbit coupling a gap in r²SCAN+rVV10 is usually too narrow, unless the bands are inverted, so it needn't be nearer the real one than the gap without."], "caution": "Some of these results are doubtful; see the notes after them.", "values": {"sites": {"Ba1": {"Vzz_1e21_V_per_m2": -4.83, "asymmetry": 0.42, "isotope": "137Ba", "quadrupole_coupling_size_MHz": 27.6, "highest_NQR_line_MHz": 14.2}, "Ba2": {"Vzz_1e21_V_per_m2": -2.13, "asymmetry": 0.11, "isotope": "137Ba", "quadrupole_coupling_size_MHz": 12.2, "highest_NQR_line_MHz": 6.09}, "Ba3": {"Vzz_1e21_V_per_m2": -4.23, "asymmetry": 0.86, "isotope": "137Ba", "quadrupole_coupling_size_MHz": 24.1, "highest_NQR_line_MHz": 13.5}, "Pb": {"Vzz_1e21_V_per_m2": 3.48, "asymmetry": 0.16}, "Bi1": {"Vzz_1e21_V_per_m2": -12.8, "asymmetry": 0.24, "Vzz_axis": "at 18° to its shortest bond (to Se)", "isotope": "209Bi", "quadrupole_coupling_size_MHz": 130, "highest_NQR_line_MHz": 21.6}, "Bi2": {"Vzz_1e21_V_per_m2": 3.3, "asymmetry": 0.08, "Vzz_axis": "at 55° to its shortest bond (to Se)", "isotope": "209Bi", "quadrupole_coupling_size_MHz": 33.7, "highest_NQR_line_MHz": 5.62}, "Bi3": {"Vzz_1e21_V_per_m2": -24.3, "asymmetry": 0.01, "Vzz_axis": "towards a neighbouring Se", "isotope": "209Bi", "quadrupole_coupling_size_MHz": 248, "highest_NQR_line_MHz": 41.4}, "Bi4": {"Vzz_1e21_V_per_m2": -19.9, "asymmetry": 0.15, "Vzz_axis": "along c", "isotope": "209Bi", "quadrupole_coupling_size_MHz": 203, "highest_NQR_line_MHz": 33.8}, "Bi5": {"Vzz_1e21_V_per_m2": -14.8, "asymmetry": 0.06, "Vzz_axis": "towards a neighbouring Se", "isotope": "209Bi", "quadrupole_coupling_size_MHz": 151, "highest_NQR_line_MHz": 25.2}, "Bi6": {"Vzz_1e21_V_per_m2": -24.0, "asymmetry": 0.1, "Vzz_axis": "towards a neighbouring Se", "isotope": "209Bi", "quadrupole_coupling_size_MHz": 245, "highest_NQR_line_MHz": 40.8}, "Se1": {"Vzz_1e21_V_per_m2": -17.4, "asymmetry": 0.03}, "Se2": {"Vzz_1e21_V_per_m2": 21.0, "asymmetry": 0.28}, "Se3": {"Vzz_1e21_V_per_m2": -17.9, "asymmetry": 0.62}, "Se4": {"Vzz_1e21_V_per_m2": 3.55, "asymmetry": 0.63}, "Se5": {"Vzz_1e21_V_per_m2": 16.0, "asymmetry": 0.18}, "Se6": {"Vzz_1e21_V_per_m2": -8.97, "asymmetry": 0.19}, "Se7": {"Vzz_1e21_V_per_m2": -3.73, "asymmetry": 0.34}, "Se8": {"Vzz_1e21_V_per_m2": 16.5, "asymmetry": 0.15}, "Se9": {"Vzz_1e21_V_per_m2": 6.31, "asymmetry": 0.03}, "Se10": {"Vzz_1e21_V_per_m2": -17.2, "asymmetry": 0.05}, "Se11": {"Vzz_1e21_V_per_m2": 26.0, "asymmetry": 0.24}, "Se12": {"Vzz_1e21_V_per_m2": -11.6, "asymmetry": 0.91}, "Se13": {"Vzz_1e21_V_per_m2": -24.9, "asymmetry": 0.39}}}, "structure": {"cell": {"a": 17.346, "b": 4.274, "c": 18.671, "beta": 90.71}, "sites": [["Ba", "2e", 0.0177, 0.25, 0.3443], ["Ba", "2e", 0.2332, 0.25, 0.1772], ["Ba", "2e", 0.7524, 0.25, 0.2659], ["Pb", "2e", 0.4869, 0.25, 0.2478], ["Bi", "2e", 0.1732, 0.25, 0.5247], ["Bi", "2e", 0.3971, 0.25, 0.979], ["Bi", "2e", 0.4189, 0.25, 0.577], ["Bi", "2e", 0.6717, 0.25, 0.6178], ["Bi", "2e", 0.8109, 0.25, 0.0436], ["Bi", "2e", 0.9905, 0.25, 0.8834], ["Se", "2e", 0.1052, 0.25, 0.0347], ["Se", "2e", 0.1255, 0.25, 0.6645], ["Se", "2e", 0.2235, 0.25, 0.3634], ["Se", "2e", 0.2663, 0.25, 0.8764], ["Se", "2e", 0.3918, 0.25, 0.7211], ["Se", "2e", 0.4604, 0.25, 0.4113], ["Se", "2e", 0.5194, 0.25, 0.0902], ["Se", "2e", 0.6376, 0.25, 0.7598], ["Se", "2e", 0.6893, 0.25, 0.9422], ["Se", "2e", 0.6957, 0.25, 0.4449], ["Se", "2e", 0.8959, 0.25, 0.7669], ["Se", "2e", 0.9211, 0.25, 0.1726], ["Se", "2e", 0.9259, 0.25, 0.5135]], "relaxed_in": "r²SCAN+rVV10", "starting_structure": "a calculated one from the Materials Project"}, "ground_state": {"method": "r²SCAN+rVV10", "program": "dft", "energy_above_hull_meV_per_atom": 0, "magnetic_order": "none"}, "notes_on_the_results": {"notes": ["By Löwdin's projections, Bi3's p orbital along the axis of Vzz holds 0.81 electrons, and the two across it 0.76 each on average; Bi4's p orbital along the axis of Vzz holds 0.81 electrons, and the two across it 0.76 each on average; Bi6's p orbital along the axis of Vzz holds 0.81 electrons, and the two across it 0.76 each on average. These counts move charge from anions to cations, so they compare only between sites with like neighbours, and to about 0.03 electron. In our tests an imbalance of under 0.2 electron followed the gradient poorly.", "Where the asymmetry is near 1, Vzz's sign and axis say little."]}, "run_times": {"this_property": ["r²SCAN+rVV10 single point with electric field gradients (46 atoms, 32 k-points, 800 eV cutoff): 9.2 min on 16 vCPUs (AMD EPYC).", "r²SCAN+rVV10 single point (46 atoms, 32 k-points): 78 s on 16 vCPUs (AMD EPYC).", "Together these used 2.8 vCPU-hours."]}}